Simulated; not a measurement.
{"formula": "YTa3O9", "space_group": "P2_1/m", "property": "Bader charges", "method": {"name": "r²SCAN, with Bader's analysis of the density", "program": "our DFT code", "known_error": "In our tests on over 100 crystals, our DFT code's and VASP's mean charges of an element differed by 0.01 e in the median, and by about 0.3 e at most, in perchlorates, where our DFT code's match a calculation with all the electrons."}, "notes": ["Sites are numbered by element in the order of the structure's list, and are given only where an element's atoms differ by 0.05 e or more.", "A Bader charge is not an oxidation state: in a salt it's usually smaller, and in an alloy it also counts how the atoms share the space.", "Our own script averages the atoms' charges, and gives any maximum of the density on a bond between two like atoms of a non-metal or metalloid to those atoms.", "The values leave out spin–orbit coupling.", "The remaining notes are on the crystal's structure and ground state.", "In a wide-gap oxide of Ti, V, Nb, Ta, Mo or W, the gap in r²SCAN is typically 0 to 15% below the measured edge of absorption, by our tests."], "caution": "The crystal's structure or ground state is in some doubt; see the notes after the results.", "structure": {"cell": {"a": 5.261, "b": 7.449, "c": 8.221, "beta": 92.45}, "sites": [["Y", "2e", 0.034, 0.25, 0.4351], ["Ta", "2a", 0, 0, 0], ["Ta", "4f", 0.4724, 0.0076, 0.6978], ["O", "2e", 0.0994, 0.25, 0.979], ["O", "2e", 0.3357, 0.25, 0.6546], ["O", "2e", 0.4232, 0.25, 0.3126], ["O", "4f", 0.148, 0.5641, 0.7844], ["O", "4f", 0.2589, 0.5428, 0.467], ["O", "4f", 0.3254, 0.556, 0.1196]], "relaxed_in": "r²SCAN", "starting_structure": "a calculated one from the Materials Project"}, "values": {"mean_charges_e": {"Y": 2.31, "Ta": 3.04, "O": -1.27}, "charges_of_unlike_sites_e": {"Ta1": 3.09, "Ta2": 3.02, "O1": -1.21, "O2": -1.29, "O3": -1.31, "O4": -1.28, "O5": -1.36, "O6": -1.18}, "mean_basin_volumes_Å3": {"Y": 12.3, "Ta": 9.1, "O": 13.5}}, "ground_state": {"method": "r²SCAN", "program": "our DFT code", "energy_above_hull_meV_per_atom": 1, "magnetic_order": "none"}, "notes_on_the_results": {"notes": ["The remaining notes are on the crystal's structure and ground state.", "Learned potentials relaxed some other structures of this formula and put them higher, and DFT didn't calculate them, so one may still be lower."]}, "run_times": {"this_property": ["Our DFT code, r²SCAN single point with Bader charges (26 atoms, 126 k-points): 14 s on 16 vCPUs (AMD EPYC)."]}}